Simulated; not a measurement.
{"formula": "Ca6PdZn2", "space_group": "Immm", "property": "magnetic ground state among collinear orders", "method": {"name": "r²SCAN", "program": "dft", "known_error": "On metals with no moment on V to Ni or in an f shell in our tests, it told rightly whether a magnet has a net moment or is an antiferromagnet in 4 of 7, gave moments to 7 of 18 that have no magnetic order, and made weak magnets' moments several times too large. Its competing phases and elements may have used any of our builds. Put on one zero, their energies agreed within 0.13 meV per atom in nine of ten, but about one magnetic run in fifty ended in another state."}, "notes": ["The moments are spins alone, and a site's is that within a sphere whose radius is about 0.4 of its atom's shortest bond.", "A label such as Zn1 counts that element's sites, in the structure's order."], "caution": "Some of these results are doubtful; see the notes after them.", "structure": {"cell": {"a": 10.151, "b": 10.166, "c": 10.413}, "sites": [["Ca", "8l", 0, 0.1815, 0.2681], ["Ca", "8m", 0.3114, 0, 0.3366], ["Ca", "8n", 0.2574, 0.1682, 0], ["Pd", "2a", 0, 0, 0], ["Pd", "2c", 0.5, 0.5, 0], ["Zn", "4g", 0, 0.3154, 0], ["Zn", "4j", 0.5, 0, 0.1157]], "relaxed_in": "r²SCAN", "starting_structure": "a calculated one from the Alexandria database"}, "values": {"magnetic_order": "ferromagnetic", "kind_of_order_is_decided_in_this_method": false, "net_moment_μB_per_formula_unit": 0.1, "magnetisation_T": 0.004, "site_moments_μB": {"Zn1": -0.12}, "spin_polarisation_at_fermi_level_percent": -8, "list_of_orders": [{"order": "parallel spins", "energy_meV_per_magnetic_atom": 0}, {"order": "no moments", "energy_meV_per_magnetic_atom": 14.6}]}, "ground_state": {"method": "r²SCAN", "program": "dft", "energy_above_hull_meV_per_atom": 83}, "notes_on_the_results": {"notes": ["By their coarse meshes of k-points, the list's energies can be several meV off.", "The polarisation is averaged over about 0.1 eV, and is negative since it favours the minority spin.", "The magnetic order is undecided, since no order with opposed spins was tried. The values are for parallel spins. DFT often gives a metal weak moments that the real one lacks, so this one's may not be real.", "This is the lowest state found from two collinear starts. The list's distances and energies, per magnetic atom, are from rougher runs with fewer k-points, on the structure relaxed from parallel spins. With the two compared states relaxed and with the full k-points, the best other state lies 8.2 meV per magnetic atom higher. The atoms that count as magnetic here are half of the Zn."]}}